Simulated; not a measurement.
{"formula": "Sr3Cu2IrO9", "space_group": "P-3m1", "property": "magnetic ground state among collinear orders", "method": {"name": "r²SCAN", "program": "dft", "known_error": "On oxides and halides that come out as metals without a U in our tests, it told rightly whether a magnet has a net moment or is an antiferromagnet in 25 of 44, and gave moments to 32 of 38 that have no magnetic order. Its competing phases and elements may have used any of our builds. Put on one zero, their energies agreed within 0.13 meV per atom in nine of ten, but about one magnetic run in fifty ended in another state."}, "notes": ["The moments are spins alone, and a site's is that within a sphere whose radius is about 0.4 of its atom's shortest bond. That holds only a third to three quarters of a 4d or 5d ion's spin.", "A label such as O2 counts that element's sites, in the structure's order.", "The values with spin–orbit coupling rest on a further run, with no atom moved and the spins started along c. All the others leave it out.", "Without a U, r²SCAN can turn an insulating oxide or halide with moments into a metal.", "The magnetic orders were compared without spin–orbit coupling, which is strong on Ir, and can change which is lowest.", "r²SCAN can give a metal moments that are too large, or that the real one lacks, and can choose the wrong order."], "caution": "Some of these results are doubtful; see the notes after them.", "values": {"magnetic_order": "antiferromagnetic", "kind_of_order_is_decided_in_this_method": false, "net_moment_μB_per_formula_unit": 0.0, "site_moments_μB": {"Cu": [0.69, -0.69], "Ir": [1.12, -1.12], "O2": [0.23, -0.23]}, "with_spin_orbit": {"sizes_of_spin_moments_μB": {"Cu": 0.68, "Ir": 1.04, "O": {"from": 0.0, "to": 0.22}}}, "without_it_on_the_same_k_points": {"sizes_of_spin_moments_μB": {"Cu": 0.69, "Ir": 1.13, "O": {"from": 0.0, "to": 0.23}}}, "list_of_orders": [{"order": "the ground state's order (spins opposed in all of the Cu–Cu pairs at 3.80 Å, none of the Cu–Ir pairs at 3.94 Å, none of the Ir–Ir pairs at 5.49 Å and all at 6.79 Å)", "energy_meV_per_magnetic_atom": -39}, {"order": "spins opposed in all of the Cu–Cu pairs at 3.80 Å, half of the Cu–Ir pairs at 3.94 Å, none of the Ir–Ir pairs at 5.49 Å and none at 6.79 Å", "energy_meV_per_magnetic_atom": -36}, {"order": "spins opposed in all of the Cu–Cu pairs at 3.80 Å, all of the Cu–Ir pairs at 3.94 Å, none of the Ir–Ir pairs at 5.49 Å and all at 6.79 Å", "energy_meV_per_magnetic_atom": -17.9}, {"order": "parallel spins (no moment on Cu)", "energy_meV_per_magnetic_atom": 0}]}, "structure": {"cell": {"a": 5.489, "c": 6.781}, "sites": [["Sr", "1a", 0, 0, 0], ["Sr", "2d", "1/3", "2/3", 0.3208], ["Cu", "2d", "1/3", "2/3", 0.8437], ["Ir", "1b", 0, 0, 0.5], ["O", "3e", 0.5, 0, 0], ["O", "6i", 0.165, 0.835, 0.6628]], "relaxed_in": "r²SCAN", "starting_structure": "a calculated one from the Alexandria database"}, "ground_state": {"method": "r²SCAN", "program": "dft", "energy_above_hull_meV_per_atom": 52}, "notes_on_the_results": {"notes": ["By their coarse meshes of k-points, the list's energies can be several meV off.", "The magnetic order is undecided, since the lowest states are too close to rank with confidence. One of them has a net moment of 2.9 μB per formula unit, and the values are for another. Spins are opposed in all of the Cu–Cu pairs at 3.81 Å and in none of the Cu–Ir pairs at 3.93 Å. The spins form (001) layers 2.1 to 2.3 Å apart, three up and three down. The pairs that O bridges at over 140° are Cu–O–Cu at 3.81 Å (180°), all opposed; and Cu–O–Ir at 3.93 Å (178°), all parallel.", "This is the lowest state found from 16 collinear starts. The list's distances and energies, per Cu or Ir atom, are from rougher runs with fewer k-points, on the structure relaxed from parallel spins. With the two compared states relaxed and with the full k-points, this state lies 39 meV per Cu or Ir atom below parallel spins. The list leaves out further states, from −8.1 up."]}}